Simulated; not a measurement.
{"step": "CH3CH2OH* → CH2CH2OH* + H*", "covered_by": "hfac*, 2 in the cell, or 1.3 a nm²", "abbreviations": {"hfac": "hexafluoroacetylacetonate, C5HO2F6"}, "face": "Ru(0001)", "about": "Part of a network of reactions for the thermal atomic layer deposition of Ru on itself. The slab was cut from the crystal at rev-vdW-DF2's lattice (a = 2.711, c = 4.276 Å), and is 6.4 Å thick, with its lowest 50% of atoms held. In rev-vdW-DF2's tests of this slab with Cl, CO and an adatom, a finer k-mesh than the energies' moved an energy of adsorption by up to 0.01 eV (0.5%), a wider cell (where the site was the same) by 0.01 eV (0.6%), and more held layers by 0.07 eV (3.3%), where the percentages are of those energies' mean size.", "method": "Plane-wave PAW DFT in our DFT code. rev-vdW-DF2 made the structures and vibrations, from starts that learned potentials proposed, and r²SCAN+rVV10, optB88-vdW and RPBE are single points on those structures. optB88-vdW is close kin to rev-vdW-DF2, so their agreement shows little. RPBE has no dispersion, so it binds large fragments too weakly, to the slab and to each other. A star marks what is adsorbed. Energies are electronic, with no zero-point energy unless they say so. PET-MAD ran with D3 dispersion. The slab is Ru100, with its lowest 50 atoms held, in a cell of 1.59 nm² by 25 Å, with a dipole correction. Its k-mesh is 2×2 shifted for structures and 3×3 shifted for energies, which are extrapolated from a Gaussian smearing of 0.2 eV. Each energy had a search for lower electronic states. rev-vdW-DF2's also tested for a magnet, and the other methods have spin only where it found one. In a bond or a structure the slab's atoms are marked (s) and the layer's (l), and z is from the slab's highest atom under the layer alone. Atoms count as bonded within 1.22 times the sum of their covalent radii plus 0.1 Å, and hollows of different stacking aren't told apart. Wavenumbers are with the slab held still, so by the reduced mass the stretch of a bond to one of its atoms is too low, by up to about half where that atom is much the lighter. The layer is held still too, so the stretch of a heavy atom's bond to one of its light atoms can be several times too low. The layer's copies are spectators, and whatever the equation names is added to them. Every structure has that same count, which stay whole on the slab but are arranged anew, and its energy is taken against the layer alone, as its own search arranged it, which needn't be the lowest way. What is added can squeeze the spectators into the rest of a small cell, which can cost more than on a wide face at this coverage. Only a metal atom that is added, bare or in a complex, may bond to spectators, and not if one of its ligands is their like. Any other bond to one counts as another species, and so as another step. Whether such a layer would form, or last at a process's temperature, isn't tested here. Each reactant and product is at its lowest found, in a cell of its own with the whole layer.", "the_layer_alone_in_rev-vdW-DF2": {"copies_by_their_bonds": {"C to 1 Ru (×2); C to 2 Ru; O to 2 Ru (×2)": 2}}, "search": "The learned potential PET-MAD began 18 scans and 40 guesses with the bonds half made, tried tops in 64 further arrangements of the spectators, and refined the lowest. DFT tried 3 of its lowest paths, and a lower one may exist. Moves between sites, of the spectators too, are taken to be faster than the step.", "known_errors": ["Against 15 barriers of small molecules on Ru, Rh, Ir and NiAl, derived from measurements (three are those of functionals that match molecular beams, one of them RPBE), the mean absolute error was 0.41 eV (46% of the mean size) in rev-vdW-DF2, 0.50 (55%) in r²SCAN+rVV10, 0.35 (39%) in optB88-vdW and 0.16 (18%) in RPBE. On average rev-vdW-DF2 put the 7 from the gas 0.56 eV (77%) too low, the 5 splittings on the surface 0.29 eV (31%) too low and the 3 recombinations 0.28 eV (22%) too high. In rev-vdW-DF2, 29 differences between them of over 0.2 eV (0.87 on average) were 58% off, and 86% had the right sign. So rev-vdW-DF2 missed our pass mark (0.2 eV and 25%, with differences under 50% off and 85% right in sign). RPBE met it. Trends between faces are barely tested. No measured case had a halogen, a precursor or a large ligand, or was on Mo or a silicide.", "That check is of clean faces. Among spectators only two values were checked, water's binding among O on Ru and CO's barrier to burning among O on Rh (with 0.44 of a layer, against the measured 0.5), and the mean absolute error was 0.18 eV (20% of the mean size) in rev-vdW-DF2, 0.33 (37%) in r²SCAN+rVV10, 0.18 (21%) in optB88-vdW and 0.27 (30%) in RPBE. These are too few for a pass.", "A lower arrangement may exist. A fragment that is no step's reactant has seldom had such a start.", "Of 161 random states and tops on covered faces, a search twice as long from another seed found one lower by over 0.1 eV for 29 (18%), by 1.12 eV at most, and only a higher one for 25. It found one for 1 of the 2 that had none.", "In 14 random cases with no spin in the narrower cells, VASP's r²SCAN+rVV10 gave the saddles' heights over their two ends within 0.008 eV of this program's on average (1.0% of their mean size), and 0.04 eV at worst."], "outcome": "The top is a saddle that was converged on DFT's forces, with a negative curvature along its mode. DFT relaxations from its two sides gave the structures before and after it. Those could stop at 0.05 eV/Å, so either may be a shelf and no true minimum.", "top_above_the_reactants_eV": {"covered": {"r²SCAN+rVV10": 0.76, "optB88-vdW": 0.88, "RPBE": 0.97}, "clean": {"rev-vdW-DF2": 0.59, "r²SCAN+rVV10": 0.56, "optB88-vdW": 0.7, "RPBE": 0.87}}, "top_above_the_free_molecule_eV": {"covered": {"r²SCAN+rVV10": -0.73, "optB88-vdW": -0.59, "RPBE": 0.64, "signs": "differ, but only by RPBE's"}, "clean": {"rev-vdW-DF2": -0.24, "r²SCAN+rVV10": -0.45, "optB88-vdW": -0.17, "RPBE": 0.84}}, "top_above_the_products_eV": {"covered": {"r²SCAN+rVV10": 1.01, "optB88-vdW": 0.86, "RPBE": 0.74}, "clean": {"rev-vdW-DF2": 0.85, "r²SCAN+rVV10": 0.95, "optB88-vdW": 0.81, "RPBE": 0.74}}, "reaction_energy_eV": {"covered": {"rev-vdW-DF2": -0.14, "r²SCAN+rVV10": -0.25, "optB88-vdW": 0.02, "RPBE": 0.23, "range": "0.48 eV, 300% of their mean size (0.27 eV without RPBE)", "signs": "differ, but only by RPBE's"}, "clean": {"rev-vdW-DF2": -0.26, "r²SCAN+rVV10": -0.38, "optB88-vdW": -0.11, "RPBE": 0.13}}, "rise_of_the_top_from_the_clean_face_eV": {"r²SCAN+rVV10": -0.28, "optB88-vdW": -0.41, "RPBE": -0.21, "signs": "agree"}, "rates": {"about": "By transition-state theory, at kT/h over the highest in free energy of the top and the two sides, with no tunnelling, diffusion or count of equivalent paths. Where two fragments meet, a constant is per site, and is to be multiplied by both coverages. The adsorbate's atoms vibrate harmonically on a rigid slab, with imaginary modes and those under 50 cm⁻¹ raised to that, which understates the entropy of what is loosely bound. They leave out the layer's own vibrations and the entropy of its arrangements.", "°C": [200, 300, 400], "forward": {"rev-vdW-DF2_zero_point_change_to_the_top_eV": -0.16, "rev-vdW-DF2_prefactor_over_the_top_at_300_°C_per_s": "9.5e+11", "log10_rate_constant_per_s": {"rev-vdW-DF2": [5.4, 6.6, 7.5], "r²SCAN+rVV10": [5.5, 6.7, 7.5], "optB88-vdW": [4.3, 5.7, 6.7], "RPBE": [3.4, 4.9, 6.0], "range": [2.1, 1.8, 1.5], "range_without_RPBE": [1.2, 1.0, 0.8]}}, "backward": {"rev-vdW-DF2_zero_point_change_to_the_top_eV": -0.01, "rev-vdW-DF2_prefactor_over_the_top_at_300_°C_per_s": "1.9e+13", "log10_rate_constant_per_s": {"rev-vdW-DF2": [3.7, 5.4, 6.6], "r²SCAN+rVV10": [2.5, 4.5, 5.8], "optB88-vdW": [4.2, 5.8, 7.0], "RPBE": [5.4, 6.9, 7.9], "range": [2.9, 2.4, 2.1], "range_without_RPBE": [1.7, 1.3, 1.2]}}, "from_the_gas": {"about": "Of an ideal gas that is trapped at every collision, and then either leaves or takes this step, on 15 sites a nm². It assumes a free way to where the path begins, which may be a ready hole in the layer, so the real chance may be orders of magnitude lower.", "collisions_per_site_and_s_at_10_Pa": [12000.0, 11000.0, 10000.0], "log10_chance_per_collision_if_the_way_in_is_free": {"rev-vdW-DF2": [0.0, 0.0, -0.2], "r²SCAN+rVV10": [0.0, 0.0, 0.0], "optB88-vdW": [0.0, 0.0, -0.2], "RPBE": [-10.8, -9.7, -8.9], "range": [10.8, 9.7, 8.9], "range_without_RPBE": [0.0, 0.0, 0.2]}}}, "in_rev-vdW-DF2": {"apart": {"CH3CH2OH*": "O to 1 Ru", "CH2CH2OH*": "C to 1 Ru; O to 1 Ru", "H*": "H to 3 Ru"}, "along_the_path": {"before": {"eV_against_the_top_on_the_structures_mesh": -0.67, "parting_C1–H2_Å": 1.11, "bonded": "O to 1 Ru"}, "top": {"eV_against_the_top_on_the_structures_mesh": 0.0, "parting_C1–H2_Å": 1.55, "bonded": "C to 1 Ru; H to 1 Ru; O to 1 Ru"}, "after": {"eV_against_the_top_on_the_structures_mesh": -0.74, "parting_C1–H2_Å": 2.84, "bonded": "C to 2 Ru; H to 3 Ru; H to 1 Ru; O to 1 Ru"}}, "at_the_top": {"bonds_to_the_slab_Å": {"C1–Ru(s)": [2.32], "H2–Ru(s)": [1.69], "O8–Ru(s)": [2.16]}, "own_bonds_Å": {"C1–H3": 1.1, "C1–H4": 1.1, "C1–C5": 1.51, "C5–H6": 1.1, "C5–H7": 1.1, "C5–O8": 1.46, "O8–H9": 1.0}, "bader_charge_e": -0.04, "bader_charges_e": {"C1": -0.16, "H2": -0.04, "H3": 0.05, "H4": 0.04, "C5": 0.45, "H6": 0.04, "H7": 0.04, "O8": -1.07, "H9": 0.61}, "work_function_eV": {"the_layer_alone": 5.59, "with_it": 5.26}, "wavenumbers_cm-1": "971i 90 128 147 192 310 343 403 494 717 794 875 905 1018 1096 1124 1218 1260 1375 1383 1434 1756 2903 2939 2956 2986 3170", "to_the_nearest_spectators_Å": ["H9–O(l) 1.82", "H7–F(l) 2.41"], "structure_Å": "C1 0.00 0.00 2.28; H2 -0.47 -1.08 1.26; H3 -0.81 -0.40 2.92; H4 -0.05 1.10 2.36; C5 1.33 -0.53 2.76; H6 1.47 -0.31 3.83; H7 1.41 -1.62 2.61; O8 2.41 0.13 2.04; H9 3.31 -0.20 2.31; Ru(s) -0.31 0.01 -0.02; Ru(s) 2.37 0.00 -0.11; O(l) 5.08 -0.44 1.92; F(l) 0.52 -3.76 3.27"}}, "notes": ["Some of the clean face's values are from a cell of another width."], "doubts": ["The barrier to getting through the layer from the gas has no estimate here, and may be what limits this step."], "run_times": ["a search for a fragment's layers with the learned potential PET-MAD (212 atoms): 6,185 s on 16 vCPUs (AMD EPYC).", "anneals by molecular dynamics, and relaxations with a learned potential, and not DFT (128 atoms): 89 s on one shared H100.", "relaxations with a learned potential, and not DFT (128 atoms): 2 s on one shared H100.", "rev-vdW-DF2 relaxation of a slab in our DFT code, 4 runs (128 atoms): 179 to 399 s each on 16 vCPUs (AMD EPYC, Intel Xeon).", "a run of our DFT code that needed more memory (128 atoms): 363 s on 16 vCPUs (AMD EPYC).", "rev-vdW-DF2 single point on a slab in our DFT code, with a search for lower electronic states (128 atoms): 447 s on 32 vCPUs (AMD EPYC).", "a search for a fragment's poses with the learned potential PET-MAD (109 atoms): 677 s on 16 vCPUs (AMD EPYC).", "a search for a step's saddles with the learned potential PET-MAD, 2 runs (109 to 137 atoms): 969 to 1,045 s each on 16 vCPUs (AMD EPYC, Intel Xeon).", "a search for a fragment's poses among spectators with the learned potential PET-MAD (137 atoms): 538 s on 16 vCPUs (AMD EPYC).", "rev-vdW-DF2 search for a saddle and its ends in our DFT code, with the learned potential PET-MAD choosing the steps (137 atoms): 2,417 s on 16 vCPUs (Intel Xeon).", "rev-vdW-DF2 single point on a slab in our DFT code, with a search for lower electronic states, 3 runs (128 to 137 atoms): 69 to 1,118 s each on 16 vCPUs (AMD EPYC).", "r²SCAN+rVV10 single point on a slab in our DFT code, with a search for lower electronic states, 2 runs (128 to 137 atoms): 574 to 653 s each on 16 vCPUs (Intel Xeon).", "optB88-vdW single point on a slab in our DFT code, with a search for lower electronic states, 2 runs (128 to 137 atoms): 141 to 325 s each on 16 vCPUs (AMD EPYC, Intel Xeon).", "RPBE single point on a slab in our DFT code, with a search for lower electronic states, 2 runs (128 to 137 atoms): 119 to 221 s each on 16 vCPUs (AMD EPYC, Intel Xeon).", "rev-vdW-DF2 force constants of an adsorbate by finite differences in our DFT code, 2 runs (137 atoms): 790 to 3,435 s each on 16 vCPUs (AMD EPYC, Intel Xeon)."]}